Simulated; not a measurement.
{"formula": "RhO(SO4)", "space_group": "C2/c", "property": "Bader charges", "method": {"name": "r²SCAN, with Bader's analysis of the density", "program": "our DFT code", "known_error": "In our tests on over 100 crystals, our DFT code's and VASP's mean charges of an element differed by 0.01 e in the median, and by about 0.3 e at most, in perchlorates, where our DFT code's match a calculation with all the electrons."}, "notes": ["Sites are numbered by element in the order of the structure's list, and are given only where an element's atoms differ by 0.05 e or more.", "A Bader charge is not an oxidation state: in a salt it's usually smaller, and in an alloy it also counts how the atoms share the space.", "Our own script averages the atoms' charges, and gives any maximum of the density on a bond between two like atoms of a non-metal or metalloid to those atoms.", "Electrons between the atoms, as in an electride, count as an atom's unless the density has a maximum there.", "The remaining notes are on the crystal's structure and ground state.", "Without a U, r²SCAN can turn an insulating oxide or halide with moments into a metal.", "r²SCAN can give a metal moments that are too large, or that the real one lacks, and can choose the wrong order."], "caution": "The crystal's structure or ground state is in some doubt; see the notes after the results.", "structure": {"cell": {"a": 7.209, "b": 7.146, "c": 7.088, "beta": 119.27}, "sites": [["Rh", "4a", 0, 0, 0], ["S", "4e", 0, 0.3877, 0.25], ["O", "4e", 0, 0.9096, 0.25], ["O", "8f", 0.0145, 0.2744, 0.4311], ["O", "8f", 0.181, 0.4798, 0.8318]], "relaxed_in": "r²SCAN", "starting_structure": "a calculated one from the Alexandria database"}, "values": {"mean_charges_e": {"Rh": 1.76, "S": 4.08, "O": -1.17}, "charges_of_unlike_sites_e": {"O1": -0.72, "O2": -1.29, "O3": -1.26}, "mean_basin_volumes_Å3": {"Rh": 11.1, "S": 3.5, "O": 13.0}}, "ground_state": {"method": "r²SCAN", "program": "our DFT code", "energy_above_hull_meV_per_atom": 78, "magnetic_order": "ferromagnetic", "kind_of_order_is_decided_in_this_method": false}, "notes_on_the_results": {"notes": ["The remaining notes are on the crystal's structure and ground state.", "The magnetic order is undecided, since a rougher run with opposed spins, which are slight within the atomic spheres, ended near or below parallel spins and wasn't followed up."]}, "run_times": {"this_property": ["Our DFT code, r²SCAN single point with Bader charges (14 atoms, 576 k-points, spin-polarised): 54 s on 16 vCPUs (AMD EPYC)."]}}